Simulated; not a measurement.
{"formula": "Zr9Mo4Fe", "space_group": "P6_3/mmc", "property": "pair of antisites", "of": {"defect": "Fe and Mo on each other's sites", "charge": 0}, "method": {"name": "r²SCAN supercell, relaxed in a fixed cell", "program": "dft", "known_error": "It wasn't checked against measurement; in our tests larger cells changed it by up to 0.52 eV, and may change it by more where the two atoms aren't neighbours or leave their sites."}, "notes": ["Two nearby atoms of unlike elements, from among Fe, Mo and Zr, were exchanged in a ferromagnetic supercell of 84 atoms that repeats every 12.2 Å, and all atoms were relaxed in the fixed cell.", "An element's sites are numbered in the order in which the structure lists them.", "The remaining notes are on the crystal's structure and ground state.", "r²SCAN puts the magnetic metals Cr, Fe and Co too low in energy beside many of their compounds, so one that has been made can seem unstable, most of all where that element is among its competing phases.", "r²SCAN can give a metal moments that are too large, or that the real one lacks, and can choose the wrong order."], "caution": "The crystal's structure or ground state is in some doubt; see the notes after the results.", "structure": {"cell": {"a": 8.832, "c": 8.353}, "sites": [["Zr", "6h", 0.541, 0.082, 0.25], ["Zr", "12k", 0.2007, 0.4014, 0.0585], ["Mo", "2a", 0, 0, 0], ["Mo", "6h", 0.8902, 0.7804, 0.25], ["Fe", "2c", "1/3", "2/3", 0.25]], "relaxed_in": "r²SCAN", "starting_structure": "a calculated one from the Materials Project"}, "values": {"energy_to_exchange_two_nearby_atoms_eV": 1.07}, "ground_state": {"method": "r²SCAN", "program": "dft", "energy_above_hull_meV_per_atom": 38, "magnetic_order": "ferromagnetic", "kind_of_order_is_decided_in_this_method": false}, "notes_on_the_results": {"notes": ["The cheapest pair is Fe–Mo2 (4.50 Å), whose exchange takes 1.07 eV.", "The mean distance to the atoms that were nearest to each site goes from 2.58 to 2.65 Å with Mo on Fe's site (6 Zr) and from 2.87 to 2.86 Å with Fe on Mo2's site (4 Zr and 4 Mo, which end at 2.68 to 2.99 Å).", "The exchanged atoms' moments: Fe +2.7 μB, against +1.3 on its own site. Each is counted in a sphere whose size follows the atom's shortest bond, so part of a change can come from that. It changes the crystal's net moment by −0.12 μB.", "A learned potential (PET-OMat) gave DFT its first guesses, and found no other low minimum by pushing the atoms around this pair, leaving aside any in which it goes back. Also relaxed: Mo2–Zr2 (2.93 Å), 0.08 eV higher; Mo2–Zr2 (3.11 Å), 0.10 eV higher; Fe–Mo1 (5.51 Å), 0.17 eV higher; Mo1–Zr2 (3.11 Å), 0.37 eV higher; Mo2–Zr1 (2.97 Å), 0.45 eV higher; Mo1–Zr1 (4.92 Å), 0.71 eV higher; Fe–Zr2 (2.58 Å), 0.77 eV higher. Part of that comparison is only on the relaxation's coarser k-points. A further pair was relaxed only with that potential, which puts Fe–Zr1 (3.18 Å) higher, though it can misrank them.", "The remaining notes are on the crystal's structure and ground state.", "The magnetic order is undecided, since the lowest states are too close to rank with confidence."]}, "run_times": {"this_property": ["The learned potential PET-OMat, relaxations of a supercell with an antisite pair (84 atoms, 9 defect positions): 45 s on 16 vCPUs (AMD EPYC).", "r²SCAN relaxation in a fixed cell, 10 runs (84 atoms, 3×3×3 k-mesh, spin-polarised): from 15 min (4 steps) to 1.9 h (8 steps) on 16 vCPUs (Intel Xeon), summing to 5.8 h.", "r²SCAN single point, 30 runs (spin-polarised): from 59 s (28 atoms, 81 k-points) to 23 min (84 atoms, 3×3×3 k-mesh) on 16 vCPUs (Intel Xeon), summing to 7.1 h.", "r²SCAN single point, 3 runs (84 atoms, 108 k-points, spin-polarised): 18 to 25 min each on 32 vCPUs (Intel Xeon), summing to 65 min.", "Together these used 241 vCPU-hours.", "Its runs, timed or not, include those on the perfect crystal."]}}